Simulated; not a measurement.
{"material": "amorphous Si at 2.262 g/cm³", "nominal_atomic_percent": {"Si": 100.0}, "how_its_cells_were_made": "Learned potentials (NEPs) cooled 6 melts of about 100 atoms (starting temperature 1800 to 2300 K) at 1.6 to 130 K/ps, at the stated density. Of several coolings of each, the amorphous one of lowest energy was annealed by the learned potential PET-MAD. The amorphous ones were 6 from NEP89. VASP, in r²SCAN+rVV10 without spin, then relaxed each glass's atoms at 0 K. Springs hindered gas molecules from forming while it was hot. The density is an input. So fast a quench leaves far more dangling bonds than a real film has, and the composition may really crystallise or unmix.", "cell": "Number 5 of 6. One cell's values scatter about the glass's.", "atoms_in_the_cell": {"Si": 100}, "structure": {"method": "A learned potential's quench, last relaxed in r²SCAN+rVV10 by our DFT code.", "cubic_cell_side_angstrom": 12.728, "positions_angstrom": {"Si": [[8.09, 0.77, 11.64], [10.3, 5.05, 12.25], [8.86, 7.35, 7.46], [8.16, 0.75, 9.27], [7.94, 1.54, 5.19], [7.1, 8.09, 12.07], [0.75, 7.62, 1.39], [7.6, 7.44, 4.58], [5.67, 10.65, 4.79], [9.66, 5.8, 1.7], [9.84, 9.14, 1.79], [5.27, 10.32, 2.44], [11.95, 5.43, 8.17], [9.39, 8.7, 12.25], [10.25, 11.49, 2.03], [5.54, 5.23, 1.98], [0.63, 2.59, 4.07], [0.8, 0.7, 6.85], [1.01, 0.45, 11.98], [4.0, 11.19, 6.39], [10.25, 3.96, 3.02], [2.15, 12.18, 5.39], [8.95, 11.25, 9.17], [11.89, 5.47, 5.86], [1.78, 2.37, 8.27], [0.98, 3.97, 11.16], [8.13, 5.63, 5.97], [8.34, 12.58, 2.68], [6.11, 10.14, 11.32], [11.89, 9.03, 8.53], [1.6, 6.2, 10.74], [6.98, 3.35, 1.48], [3.24, 9.39, 7.82], [9.98, 4.35, 5.29], [1.36, 6.22, 8.44], [8.75, 4.43, 10.59], [2.4, 1.09, 3.72], [11.34, 7.42, 2.38], [3.31, 10.87, 1.2], [4.73, 4.61, 4.11], [3.77, 2.16, 0.79], [1.18, 8.37, 7.54], [3.03, 8.06, 4.19], [9.85, 2.31, 6.37], [7.11, 6.36, 10.33], [5.88, 7.76, 1.49], [5.5, 1.67, 2.23], [6.05, 4.54, 6.11], [3.18, 10.81, 9.71], [6.9, 8.01, 8.54], [2.35, 0.37, 1.35], [10.03, 12.46, 12.61], [3.73, 5.83, 11.56], [3.96, 7.78, 0.04], [9.43, 2.61, 8.79], [12.39, 9.81, 10.69], [6.76, 10.3, 9.08], [6.03, 1.27, 8.45], [9.85, 10.86, 5.51], [4.89, 7.74, 7.38], [7.79, 11.9, 4.91], [4.95, 11.88, 8.46], [10.16, 10.63, 11.15], [1.6, 5.46, 1.94], [7.46, 2.98, 11.87], [3.52, 4.55, 0.8], [1.25, 4.5, 5.37], [11.32, 1.6, 9.66], [12.62, 3.42, 9.16], [0.27, 7.83, 11.81], [12.54, 3.84, 2.26], [10.61, 7.11, 9.02], [12.02, 3.47, 12.73], [3.83, 9.9, 11.79], [0.91, 8.57, 5.28], [2.49, 4.44, 7.38], [11.58, 7.49, 4.74], [6.3, 12.26, 1.65], [4.46, 2.22, 4.25], [2.23, 1.96, 10.62], [10.83, 7.09, 11.36], [1.96, 9.4, 2.48], [4.57, 5.43, 7.65], [12.27, 12.48, 8.56], [5.4, 8.34, 5.16], [0.8, 10.64, 4.24], [4.39, 1.36, 11.45], [8.58, 2.26, 2.91], [11.81, 1.27, 5.3], [10.72, 10.9, 7.69], [5.72, 2.81, 10.28], [8.13, 7.56, 2.32], [5.95, 2.2, 6.21], [2.68, 5.75, 4.0], [1.01, 11.61, 10.23], [11.59, 1.3, 11.96], [11.48, 11.85, 4.08], [9.55, 8.53, 5.53], [5.18, 5.06, 9.89], [6.11, 12.39, 12.08]]}}, "density": {"method": "It's an input.", "g_per_cm3": 2.26}, "pressure": {"method": "The static pressure at that density, in r²SCAN+rVV10 by our DFT code.", "known_error": "It was within 1.5 GPa of VASP's in 19 films. It depends on the quench, and isn't a prediction of a deposited film's stress.", "gpa": -1.0}, "thermal_conductivity": {"method": "Calculated by the harmonic theory of Allen and Feldman, in r²SCAN+rVV10 without spin, by our plane-wave PAW DFT code. That relaxed the cell's atoms again at its volume, to 0.003 eV/Å, and found its force constants by perturbation theory, at 500 eV and the k-point (¼, ¼, ¼). They were interpolated to 4×4×4 wavevectors, with the long-ranged forces of the Born charges. A mode's diffusivity sums its couplings to the others by the heat flux, and we gave that sum's delta function a Gaussian's standard deviation of 1.1 meV, which is four spacings of the lower half of the modes. The modes have Bose–Einstein statistics, and the structure is frozen at every temperature. Anharmonicity, the long free paths of sound waves, any electrons' heat and a film's interfaces are left out.", "known_error": "It failed its check, and can read far too low. For 17 films of silicon nitride, silicon and carbon at room temperature, it gave a median 0.7 of the measured value, and 0.4 to 1.0 for eight in ten. It told them apart no better than one constant does. Hydrogenated silicon came out at a third of the measured value, and a bulk diamond-like carbon at under a tenth. Three carbon films read 0.8 to 1.5 at room temperature, and 0.4 to 0.9 at 100 K.", "cautions": ["Some of these results are doubtful; see the notes after them."], "at_300_k_w_per_m_k": 0.842, "along_x_y_and_z_at_300_k_w_per_m_k": [0.814, 0.869, 0.844], "by_temperature_w_per_m_k": {"100 K": 0.513, "150 K": 0.671, "200 K": 0.759, "250 K": 0.81, "300 K": 0.842, "400 K": 0.877, "500 K": 0.894, "600 K": 0.904}, "notes_on_the_results": {"cautions": ["In this cell, halving or doubling the Gaussian changes the value at 300 K by 15%.", "In this cell, halving or doubling the Gaussian changes the value at 100 K by 22%."]}}, "dielectric_response": {"method": "Perturbation theory in r²SCAN+rVV10 by our DFT code, on a shifted 2×2×2 mesh, with the ions' part from the harmonic modes at Γ. One soft mode can dominate that part in a cell.", "known_error": "These weren't checked against measurements, and defect levels in a quenched cell's gap can inflate them. In 16 cells the electronic constant was a median 7% above that of a method in VASP, and the static one 11%.", "electronic_dielectric_constant": 17.6, "static_dielectric_constant": 18.3, "mean_born_charges_e": {"Si": 0.0}}, "run_times": ["r²SCAN+rVV10 relaxation, perturbation theory with a field and Allen–Feldman sums in our DFT code (100 atoms): 1,712 s on 16 vCPUs (AMD EPYC)."]}